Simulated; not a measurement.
{"formula": "SrAg2ZnF8", "space_group": "P-1", "property": "refractive index and optical absorption", "method": {"name": "r²SCAN by independent particles, moved to HSE06's gap, without excitons, local fields, phonons or spin–orbit coupling", "program": "dft", "known_error": "We have no test on magnets, and in our tests on 54 other crystals with direct gaps over 1.2 eV, it missed the refractive index measured below the gap by 3% on average."}, "notes": ["The onsets share the error of HSE06's gap. We have no test on such magnets, and in our tests on 44 magnetic insulators of 3d metals HSE06 missed the measured gap by 0.7 eV on average.", "The remaining notes are on the crystal's structure and ground state.", "r²SCAN can choose the wrong magnetic order, or give one to a crystal that really has none."], "caution": "Some of these results are doubtful; see the notes after them.", "structure": {"cell": {"a": 4.373, "b": 5.242, "c": 7.431, "alpha": 84.18, "beta": 90.22, "gamma": 87.61}, "sites": [["Ag", "2i", 0.4755, 0.4891, 0.2697], ["Sr", "1a", 0, 0, 0], ["Zn", "1b", 0, 0, 0.5], ["F", "2i", 0.1198, 0.7671, 0.3007], ["F", "2i", 0.1343, 0.766, 0.7356], ["F", "2i", 0.3532, 0.2307, 0.4852], ["F", "2i", 0.4443, 0.2599, 0.9619]], "relaxed_in": "r²SCAN", "starting_structure": "a calculated one from the Alexandria database"}, "values": {"refractive_index_at_long_wavelengths": 1.69, "electronic_permittivity": 2.87, "refractive_index_at_589_nm": 1.77, "refractive_index_at_589_nm_by_polarisation": {"at 51° from c": 1.56, "at 40° from c": 1.84, "at 43° from b": 1.89}, "birefringence_at_long_wavelengths": 0.246, "birefringence_at_589_nm": 0.331, "abbe_number": 8.0, "onset_of_direct_absorption_at_1_per_μm_eV": 2.91, "onset_above_band_gap_eV": 0.01, "onset_of_direct_absorption_at_10_per_μm_eV": 3.08, "direct_absorption_at_589_nm_per_μm": 0, "efficiency_of_an_ideal_solar_cell_0.5_μm_thick_by_direct_absorption_percent": 5.7}, "ground_state": {"method": "r²SCAN", "program": "dft", "energy_above_hull_meV_per_atom": 60, "magnetic_order": "antiferromagnetic"}, "notes_on_the_results": {"notes": ["Every transition is moved up by 1.77 eV, which makes the least direct gap 2.91 eV, as in HSE06. That is also its band gap, to within 0.02 eV.", "The transition across r²SCAN's least direct gap is weak: its Kane energy 2|p|²/m is 0.04 eV, as a mean over polarisations. No transition at that point up to 3.0 eV higher has a mean Kane energy of 1 eV.", "Some polarisation reaches 1 per μm at 2.91 eV, and at 3.09 eV all of them do, a spread of 0.19 eV. The first polarisation lies at 36° from a and the last at 48° from c, 82° apart.", "Up to 10 eV, the mean ε₂, smoothed, has peaks of 2.4 at 3.1 eV, 1.5 at 4.7 eV, 1.5 at 5.3 eV and 1.9 at 6.0 eV.", "Sunlight (AM1.5G) offers 2.5 mA/cm² above the band gap of 2.90 eV, of which a film 500 nm thick on a mirror, with no reflection at its front, absorbs 2.4. With only the radiative loss of a perfect absorber with that gap, a film's efficiency would be 5.7%. That is as uncertain as the absorption near the edge.", "The shift exceeds the gap that it corrects, so the strength of the absorption near the edge is uncertain. Where that absorption is strong, the index is uncertain too, even at long wavelengths. In a magnet one shift for all transitions is crude, and those within an ion's own shell, which colour many such crystals, are missing.", "The remaining notes are on the crystal's structure and ground state.", "Without a U, the gap in r²SCAN of a compound with moments on an open d shell can be several times too narrow."]}, "run_times": {"this_property": ["HSE06 single point with band energies (24 atoms, 24 k-points, bands at 5 k-points, spin-polarised): 1.7 min on 16 vCPUs (AMD EPYC).", "r²SCAN single point with independent-particle optics, 2 runs (24 atoms, 120 k-points, spin-polarised): 52 s (1 k-point for the optics, 41 empty bands) and 22 min (83 empty bands) on 16 vCPUs (AMD EPYC).", "Together these used 6.5 vCPU-hours."]}}